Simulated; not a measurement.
{"formula": "Sr2Ag4GaAl3", "space_group": "P-4m2", "property": "relaxed structure and formation energy", "method": {"name": "r²SCAN", "program": "dft", "known_error": "On alloys and other crystals with few anions or none in our tests, it missed measured formation enthalpies by 0.05 eV per atom and volumes by 1.5% on average. Its competing phases and elements may have used any of our builds. Put on one zero, their energies agreed within 0.13 meV per atom in nine of ten, but about one magnetic run in fifty ended in another state."}, "notes": ["A learned potential took the relaxation's first steps, and DFT finished it. No distortion of lower symmetry was looked for, except any that an order of spins or orbitals brings, so the crystal may be unstable against one.", "The hull is built from a list of measured and predicted phases of these elements, in the same method. Most of those were relaxed by a learned potential and then loosely by DFT, which in a few left the potential's cell as it was.", "In our tests the cohesive energies of 22 transition metals missed by 0.4 eV per atom on average, and a compound carries its elements' errors in proportion.", "The states at the Fermi level are averaged over about 0.1 eV.", "A label such as Ag1 counts that element's sites, in the structure's order.", "The formation energy is relative to fcc Sr (ferromagnetic in r²SCAN, unlike the real metal; the moments lower that metal by about 8 meV per Sr atom), fcc Ag, α-Ga and fcc Al.", "Our list of phases has no other structure of this formula, so none was compared."], "structure": {"cell": {"a": 4.501, "c": 10.858}, "sites": [["Sr", "2g", 0, 0.5, 0.2521], ["Ag", "1a", 0, 0, 0], ["Ag", "1b", 0.5, 0.5, 0], ["Ag", "2g", 0, 0.5, 0.6334], ["Ga", "1c", 0.5, 0.5, 0.5], ["Al", "1d", 0, 0, 0.5], ["Al", "2g", 0, 0.5, 0.8763]], "relaxed_in": "r²SCAN", "before_relaxation": {"source": "a calculated one from the Alexandria database", "space_group": "P-4m2", "cell": {"a": 4.494, "c": 11.126}, "sites": [["Sr", "2g", 0, 0.5, 0.2528], ["Ag", "1a", 0, 0, 0], ["Ag", "1b", 0.5, 0.5, 0], ["Ag", "2g", 0, 0.5, 0.6361], ["Ga", "1c", 0.5, 0.5, 0.5], ["Al", "1d", 0, 0, 0.5], ["Al", "2g", 0, 0.5, 0.8737]]}}, "values": {"formation_energy_eV_per_atom": -0.257, "energy_above_hull_meV_per_atom": 81, "cohesive_energy_eV_per_atom": 3.13, "band_gap_eV": 0.0, "states_at_fermi_level_per_eV_per_atom": 0.47, "unenhanced_sommerfeld_coefficient_mJ_per_K2_per_mol_of_atoms": 1.1, "density_g_per_cm3": 5.72, "volume_Å3_per_atom": 21.99, "magnetic_order": "none", "dimensions_of_bonding": 3, "is_polar": false, "nearest_neighbours_Å": {"Ag–Al": 2.62, "Ag–Ga": 2.68, "Sr–Ag": 3.42}, "neighbours": {"Sr": "8 Ag (4 at 3.42 and 4 at 3.54 Å), 6 Al (4 at 3.47 and 2 at 3.51 Å) and 2 Ga at 3.51 Å", "Ag1 and Ag2": "4 Al at 2.62 Å, 4 Ag at 3.18 Å and 4 Sr at 3.54 Å [distorted cuboctahedron]", "Ag3": "3 Al (1 at 2.64 and 2 at 2.68 Å), 2 Ga at 2.68 Å and 4 Sr at 3.42 Å", "Ga": "4 Ag at 2.68 Å, 4 Al at 3.18 Å and 4 Sr at 3.51 Å [distorted cuboctahedron]", "Al1": "4 Ag at 2.68 Å, 4 Ga at 3.18 Å and 4 Sr at 3.51 Å [distorted cuboctahedron]", "Al2": "5 Ag (4 at 2.62 and 1 at 2.64 Å) and 4 Sr at 3.47 Å"}, "lowest_mixture_of_other_formulas": [{"formula": "Sr2Ag6Al3", "space_group": "R-3c", "share_of_atoms": 0.55, "formation_energy_eV_per_atom": -0.286, "structure_is_by_analogy": true}, {"formula": "SrAg2Al3", "space_group": "P6/mmm", "share_of_atoms": 0.3, "formation_energy_eV_per_atom": -0.302, "structure_is_from": "Alexandria"}, {"formula": "SrGa2", "space_group": "P6/mmm", "share_of_atoms": 0.15, "formation_energy_eV_per_atom": -0.602, "structure_is_from": "the Materials Project"}], "energy_above_that_mixture_meV_per_atom": 81}, "notes_on_the_results": {"notes": ["No lower state came from starting with parallel spins."]}, "run_times": {"relaxation_and_ground_state": ["The learned potential PET-MAD, first guess at the structure, which DFT may not use (10 atoms): 11 s on 4 vCPUs (AMD EPYC).", "r²SCAN single point, 5 runs (10 atoms): from 11 s (144 k-points, light settings) to 26 s (384 k-points) on 4 vCPUs (Intel Xeon), summing to 97 s.", "r²SCAN relaxation (10 atoms, 192 k-points, 5 steps): 10 s on 16 vCPUs (AMD EPYC).", "r²SCAN single point with band energies (10 atoms, 196 k-points, bands at 121 k-points): 16 s on 16 vCPUs (AMD EPYC).", "Together these used 14 vCPU-minutes."]}}